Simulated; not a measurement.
{"formula": "Ba3ScMo2O9", "space_group": "Cm", "property": "electric field gradients and quadrupole couplings", "method": {"name": "r²SCAN+U (U = 2.7 eV on Mo)", "program": "dft", "known_error": "In our tests on 74 crystals, none a known magnet or with a U, 83 quadrupole couplings lay typically 10% from the measured ones, but small ones can be far off, and in four salts with nearly degenerate d orbitals Fe's Mössbauer splittings were mostly 1.6 to 3 times too large."}, "notes": ["The gradients are for atoms at rest. Vzz is the tensor's principal value of largest size. A coupling is the size of eQVzz/h, for the isotope's tabulated quadrupole moment Q (Stone, IAEA, INDC(NDS)-0833, 2021). A site's number counts its element's sites in the structure's order.", "The gradients are those of the magnetic state, whose order, uneven filling of the orbitals or slight distortion can give a site a gradient or an asymmetry that the structure's symmetry forbids. Where it makes a site's atoms differ, the largest is given. An NQR line leaves out the hyperfine field of that order, which would split it.", "The remaining notes are on the crystal's structure and ground state.", "The gap in r²SCAN+U may be too narrow, but a U on Mo or W can also open a gap in a crystal that is really a metal.", "r²SCAN+U can choose the wrong magnetic order, or give one to a crystal that really has none.", "With a U, an order of the d orbitals can distort a crystal far more than it really does."], "caution": "Some of these results are doubtful; see the notes after them.", "structure": {"cell": {"a": 10.034, "b": 5.789, "c": 7.092, "beta": 90.03}, "sites": [["Ba", "2a", 0, 0, 0], ["Ba", "2a", 0.3306, 0, 0.6601], ["Ba", "2a", 0.6644, 0, 0.3325], ["Sc", "2a", 0.0009, 0, 0.4943], ["Mo", "2a", 0.3314, 0, 0.1648], ["Mo", "2a", 0.6648, 0, 0.8311], ["O", "2a", 0.1649, 0, 0.3297], ["O", "2a", 0.51, 0, 0.9935], ["O", "2a", 0.8202, 0, 0.676], ["O", "4b", 0.0809, 0.2576, 0.6723], ["O", "4b", 0.2501, 0.2488, 0.9956], ["O", "4b", 0.4104, 0.2441, 0.3261]], "relaxed_in": "r²SCAN+U (U = 2.7 eV on Mo)", "starting_structure": "a calculated one from the Alexandria database"}, "values": {"sites": {"Ba1": {"Vzz_1e21_V_per_m2": -1.54, "asymmetry": 0.54, "isotope": "137Ba", "quadrupole_coupling_size_MHz": 8.79, "highest_NQR_line_MHz": 4.6}, "Ba2": {"Vzz_1e21_V_per_m2": -1.53, "asymmetry": 0.53, "isotope": "137Ba", "quadrupole_coupling_size_MHz": 8.73, "highest_NQR_line_MHz": 4.57}, "Ba3": {"Vzz_1e21_V_per_m2": 1.47, "asymmetry": 0.69, "isotope": "137Ba", "quadrupole_coupling_size_MHz": 8.38, "highest_NQR_line_MHz": 4.51}, "Sc": {"Vzz_1e21_V_per_m2": 0.33, "asymmetry": 0.64, "Vzz_axis": "at 13° to its shortest bond (to O)", "isotope": "45Sc", "quadrupole_coupling_size_MHz": 1.77, "highest_NQR_line_MHz": 0.363}, "Mo1": {"Vzz_1e21_V_per_m2": -6.57, "asymmetry": 0.07, "isotope": "95Mo", "quadrupole_coupling_size_MHz": 3.5, "highest_NQR_line_MHz": 1.05}, "Mo2": {"Vzz_1e21_V_per_m2": 3.82, "asymmetry": 0.03, "isotope": "95Mo", "quadrupole_coupling_size_MHz": 2.03, "highest_NQR_line_MHz": 0.609}, "O1": {"Vzz_1e21_V_per_m2": 3.57, "asymmetry": 0.02, "isotope": "17O", "quadrupole_coupling_size_MHz": 2.21, "highest_NQR_line_MHz": 0.663}, "O2": {"Vzz_1e21_V_per_m2": 2.79, "asymmetry": 0.04, "isotope": "17O", "quadrupole_coupling_size_MHz": 1.73, "highest_NQR_line_MHz": 0.518}, "O3": {"Vzz_1e21_V_per_m2": 0.68, "asymmetry": 0.02, "isotope": "17O", "quadrupole_coupling_size_MHz": 0.42, "highest_NQR_line_MHz": 0.126}, "O4": {"Vzz_1e21_V_per_m2": 3.21, "asymmetry": 0.95, "isotope": "17O", "quadrupole_coupling_size_MHz": 1.99, "highest_NQR_line_MHz": 0.53}, "O5": {"Vzz_1e21_V_per_m2": 4.08, "asymmetry": 0.01, "isotope": "17O", "quadrupole_coupling_size_MHz": 2.53, "highest_NQR_line_MHz": 0.758}, "O6": {"Vzz_1e21_V_per_m2": -2.66, "asymmetry": 0.84, "isotope": "17O", "quadrupole_coupling_size_MHz": 1.65, "highest_NQR_line_MHz": 0.448}}}, "ground_state": {"method": "r²SCAN+U", "program": "dft", "energy_above_hull_meV_per_atom": 0, "magnetic_order": "antiferromagnetic"}, "notes_on_the_results": {"notes": ["Where the asymmetry is near 1, Vzz's sign and axis say little.", "The remaining notes are on the crystal's structure and ground state.", "The crystal's relaxation began in space group P-3m1 with 15 atoms in the primitive cell, and didn't keep that symmetry.", "The electrons with a U may settle in several states, and this is the lowest that a search found in this cell."]}, "run_times": {"this_property": ["r²SCAN+U single point with electric field gradients (30 atoms, 96 k-points, spin-polarised): 75 s on 16 vCPUs (AMD EPYC)."]}}